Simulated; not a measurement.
{"formula": "SrAg0.5Cu0.5As", "space_group": "P6_3/mmc", "property": "random alloy", "of": {"alloy": "SrAg1-xCuxAs", "x": 0.5}, "method": {"name": "r²SCAN on a special quasirandom cell of 96 atoms, at 0 K and without the entropy of mixing; the gap is HSE06's without spin–orbit coupling, self-consistent on one k-point, plus what a dense mesh adds in the end members, and with degenerate band edges averaged", "program": "The DFT code, and icet 4.0 for the arrangement", "known_error": "In our tests on 80 compounds of Cu or Ag, HSE06 missed the measured gap by 0.35 eV on average, and was usually too narrow; in 15 alloys, mostly of tetrahedral semiconductors, its bowing was 0.2 eV off on average."}, "notes": ["The distances are means over each shared site's 3 nearest atoms.", "The formation energy is relative to fcc Sr (ferromagnetic in r²SCAN, unlike the real metal; the moments lower that metal by about 8 meV per Sr atom), fcc Ag, fcc Cu and black As (not its usual form)."], "values": {"band_gap_eV": 0.69, "band_gap_with_spin_orbit_eV": null, "gap_type": "direct", "valence_top_at": "Γ", "conduction_bottom_at": "Γ", "gaps_to_the_conduction_edge_at_other_points_eV": {"M": 0.83}, "bowing_at_this_x_eV": -0.26, "end_members_gaps_in_this_structure_eV": {"SrAgAs": 0.36, "SrCuAs": 0.53}, "mixing_energy_meV_per_atom": 6.1, "interaction_parameter_eV_per_shared_site": 0.073, "formation_energy_eV_per_atom": -0.927, "density_g_per_cm3": 5.81, "volume_Å3_per_atom": 23.66, "volume_above_vegards_law_percent": 0.3, "mean_nearest_neighbour_distances_Å": {"Ag–As": 2.61, "Cu–As": 2.46}}, "structure": {"cell": {"a": 4.392, "c": 8.499}, "sites": [["Sr", "2a", 0, 0, 0], [{"Ag": 0.5, "Cu": 0.5}, "2c", "1/3", "2/3", 0.25], ["As", "2d", "1/3", "2/3", 0.75]], "relaxed_in": "r²SCAN", "starting_structure": "one between the relaxed SrAgAs and SrCuAs, both begun in the structure of SrAgAs, which is a measured one from the Crystallography Open Database"}, "ground_state": {"method": "r²SCAN", "program": "dft", "energy_above_hull_meV_per_atom": 6}, "notes_on_the_results": {"notes": ["The gap with spin–orbit coupling has no value, since an end member's gap in r²SCAN is too narrow for the coupling's change to be told. Taken as it stands, the coupling's change of −0.04 eV would give 0.65 eV.", "The bowing is of the gap at Γ, which is 0.36 eV in SrAgAs and 0.89 in SrCuAs.", "The structure is the supercell's average, in SrAgAs's symmetry, and the atoms lie up to 0.20 Å from its sites. A learned potential took the relaxation's first steps, and DFT finished it."]}, "run_times": {"this_property": ["r²SCAN single point, 5 runs (6 atoms): from 4 s (108 k-points, light settings) to 10 s (384 k-points) on 4 vCPUs (AMD EPYC), summing to 33 s.", "r²SCAN relaxation (6 atoms, 196 k-points, 5 steps): 7 s on 4 vCPUs (AMD EPYC).", "r²SCAN single point with band energies, 3 runs (6 atoms, 196 k-points): from 6 s (bands at 3 k-points) to 13 s (bands at 90 k-points) on 4 vCPUs (AMD EPYC), summing to 27 s.", "The learned potential PET-MAD, first guess at the structure, which DFT may not use (6 atoms): 9 s on 4 vCPUs (AMD EPYC).", "r²SCAN single point, 7 runs (6 atoms): from 3 s (108 k-points, light settings) to 6 s (600 k-points) on 4 vCPUs (AMD EPYC), summing to 31 s.", "r²SCAN relaxation (6 atoms, 196 k-points, 4 steps): 6 s on 4 vCPUs (AMD EPYC).", "r²SCAN relaxation (96 atoms, 2×2×2 k-mesh, 4 steps): 91 s on 16 vCPUs (AMD EPYC).", "r²SCAN single point with band energies, 4 runs (6 atoms): from 3 s (16 k-points, bands at 2 k-points) to 7 s (256 k-points, bands at 109 k-points) on 4 vCPUs (AMD EPYC), summing to 17 s.", "r²SCAN single point with band energies (96 atoms, 1 k-point, bands at 3 k-points): 2.4 min on 16 vCPUs (Intel Xeon).", "The learned potential PET-MAD, relaxations of the shaken end members, with the choice of their supercell (96 atoms): 44 s on 4 vCPUs (AMD EPYC).", "HSE06 single point with band energies, 4 runs (6 atoms, bands at 2 k-points): from 18 s (16 k-points) to 43 s (144 k-points) on 16 vCPUs, summing to 1.9 min.", "icet and the learned potential PET-MAD, search for a special quasirandom structure, and its relaxation to start DFT from (96 atoms): 29 s on 4 vCPUs (AMD EPYC).", "r²SCAN+SOC single point with band energies, 2 runs (6 atoms, 16 k-points, bands at 2 k-points): 5 to 6 s each on 4 vCPUs (AMD EPYC).", "HSE06 single point with unfolded bands (96 atoms, 1 k-point, bands at 2 k-points): 20 min on 32 vCPUs (AMD EPYC).", "Together these used 13 vCPU-hours.", "Its runs, timed or not, include those on its pure end members."]}}